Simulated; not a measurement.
{"formula": "Y3Si3O10F", "space_group": "P2_1/c", "property": "electric field gradients and quadrupole couplings", "method": {"name": "r²SCAN", "program": "dft", "known_error": "In our tests on 74 crystals, 83 quadrupole couplings of various elements lay typically 10% from the measured ones, and within 25% four times in five, though small ones can be far off."}, "notes": ["The gradients are for atoms at rest. Vzz is the tensor's principal value of largest size. A coupling is the size of eQVzz/h, for the isotope's tabulated quadrupole moment Q (Stone, IAEA, INDC(NDS)-0833, 2021). A site's number counts its element's sites in the structure's order.", "The remaining notes are on the crystal's structure and ground state.", "The gap in r²SCAN is typically 20 to 30% too narrow, by our tests."], "caution": "Some of these results are doubtful; see the notes after them.", "structure": {"cell": {"a": 7.331, "b": 11.161, "c": 11.934, "beta": 120.31}, "sites": [["Y", "4e", 0.0942, 0.2293, 0.1887], ["Y", "4e", 0.2444, 0.0318, 0.9817], ["Y", "4e", 0.3051, 0.098, 0.5039], ["Si", "4e", 0.2143, 0.5378, 0.2083], ["Si", "4e", 0.2165, 0.5862, 0.7407], ["Si", "4e", 0.3781, 0.7452, 0.1112], ["O", "4e", 0.0064, 0.6045, 0.1924], ["O", "4e", 0.011, 0.144, 0.8032], ["O", "4e", 0.1513, 0.0246, 0.1379], ["O", "4e", 0.1546, 0.0885, 0.6295], ["O", "4e", 0.2139, 0.6807, 0.4835], ["O", "4e", 0.3035, 0.6093, 0.1234], ["O", "4e", 0.3501, 0.55, 0.8918], ["O", "4e", 0.3875, 0.6772, 0.7317], ["O", "4e", 0.3957, 0.5218, 0.361], ["O", "4e", 0.3965, 0.2274, 0.3798], ["F", "4e", 0.2554, 0.2153, 0.0602]], "relaxed_in": "r²SCAN", "starting_structure": "a measured one from the Crystallography Open Database"}, "values": {"sites": {"Y1": {"Vzz_1e21_V_per_m2": -6.86, "asymmetry": 0.73}, "Y2": {"Vzz_1e21_V_per_m2": 7.61, "asymmetry": 0.79}, "Y3": {"Vzz_1e21_V_per_m2": -10.8, "asymmetry": 0.68}, "Si1": {"Vzz_1e21_V_per_m2": 2.61, "asymmetry": 0.18}, "Si2": {"Vzz_1e21_V_per_m2": -2.49, "asymmetry": 0.92}, "Si3": {"Vzz_1e21_V_per_m2": 2.98, "asymmetry": 0.75}, "O1": {"Vzz_1e21_V_per_m2": 5.32, "asymmetry": 0.61, "Vzz_axis": "towards a neighbouring Si", "isotope": "17O", "quadrupole_coupling_size_MHz": 3.29, "highest_NQR_line_MHz": 0.93}, "O2": {"Vzz_1e21_V_per_m2": 4.46, "asymmetry": 0.69, "Vzz_axis": "at 16° to its shortest bond (to Si)", "isotope": "17O", "quadrupole_coupling_size_MHz": 2.76, "highest_NQR_line_MHz": 0.769}, "O3": {"Vzz_1e21_V_per_m2": 3.73, "asymmetry": 0.24, "Vzz_axis": "at 14° to its shortest bond (to Si)", "isotope": "17O", "quadrupole_coupling_size_MHz": 2.31, "highest_NQR_line_MHz": 0.686}, "O4": {"Vzz_1e21_V_per_m2": 4.32, "asymmetry": 0.05, "Vzz_axis": "towards a neighbouring Si", "isotope": "17O", "quadrupole_coupling_size_MHz": 2.67, "highest_NQR_line_MHz": 0.802}, "O5": {"Vzz_1e21_V_per_m2": 4.87, "asymmetry": 0.57, "Vzz_axis": "at 13° to its shortest bond (to Si)", "isotope": "17O", "quadrupole_coupling_size_MHz": 3.01, "highest_NQR_line_MHz": 0.855}, "O6": {"Vzz_1e21_V_per_m2": 7.74, "asymmetry": 0.49, "Vzz_axis": "at 22° to its shortest bond (to Si)", "isotope": "17O", "quadrupole_coupling_size_MHz": 4.79, "highest_NQR_line_MHz": 1.38}, "O7": {"Vzz_1e21_V_per_m2": 4.18, "asymmetry": 0.11, "Vzz_axis": "towards a neighbouring Si", "isotope": "17O", "quadrupole_coupling_size_MHz": 2.59, "highest_NQR_line_MHz": 0.775}, "O8": {"Vzz_1e21_V_per_m2": 8.0, "asymmetry": 0.35, "Vzz_axis": "at 28° to its shortest bond (to Si)", "isotope": "17O", "quadrupole_coupling_size_MHz": 4.95, "highest_NQR_line_MHz": 1.45}, "O9": {"Vzz_1e21_V_per_m2": 5.74, "asymmetry": 0.45, "Vzz_axis": "towards a neighbouring Si", "isotope": "17O", "quadrupole_coupling_size_MHz": 3.55, "highest_NQR_line_MHz": 1.03}, "O10": {"Vzz_1e21_V_per_m2": 5.24, "asymmetry": 0.44, "Vzz_axis": "at 13° to its shortest bond (to Si)", "isotope": "17O", "quadrupole_coupling_size_MHz": 3.25, "highest_NQR_line_MHz": 0.94}, "F": {"Vzz_1e21_V_per_m2": -2.76, "asymmetry": 0.15}}}, "ground_state": {"method": "r²SCAN", "program": "dft", "energy_above_hull_meV_per_atom": 0, "magnetic_order": "none"}, "notes_on_the_results": {"notes": ["By Löwdin's projections, O6's p orbital along the axis of Vzz holds 1.60 electrons, and the two across it 1.80 each on average; O8's p orbital along the axis of Vzz holds 1.59 electrons, and the two across it 1.80 each on average; O9's p orbital along the axis of Vzz holds 1.62 electrons, and the two across it 1.76 each on average. These counts move charge from anions to cations, so they compare only between sites with like neighbours, and to about 0.03 electron. In our tests such counts followed large changes of a gradient, but not always those of about 10%.", "Where the asymmetry is near 1, Vzz's sign and axis say little."]}, "run_times": {"this_property": ["r²SCAN single point with electric field gradients (68 atoms, 48 k-points): 28 s on 16 vCPUs (AMD EPYC).", "r²SCAN single point (68 atoms, 48 k-points): 57 s on 16 vCPUs (AMD EPYC).", "Together these used 23 vCPU-minutes."]}}